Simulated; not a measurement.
{"formula": "NbSe2Cl2", "space_group": "P-1", "property": "point defect", "of": {"defect": "F on Cl's site", "site": ["Cl", "2i", 0.1594, 0.9871, 0.7836]}, "method": {"name": "HSE06 supercell at one k-point, with the atoms held where r²SCAN+rVV10 left them after a search in PBEsol, and corrected for its size", "program": "VASP 6.6.1, with our DFT code for the band gap and the permittivities, and pydefect 0.10.1 for the correction", "known_error": "This sort of defect wasn't checked systematically, but donors' levels deeper than 0.1 eV were 0.3 eV from measured ones on average, and anion vacancies' 0.5 eV."}, "notes": ["Charges from +2 to −2 were calculated, in a supercell of 50 atoms whose images lie 10.3 Å apart. There, at one mean-value k-point, away from Γ, VASP relaxed 19 defect structures with PBEsol, and then, with r²SCAN+rVV10, the best at each charge that the defect held. A relaxation stops, often at its first step in the second functional, once it is predicted to gain under 4 meV more in the first or 8 meV in the second, and that gain is counted. One that runs out of steps may have up to 50 meV left. The size correction (after Kumagai and Oba) uses a static permittivity of 4.8 to 8.5 by axis. Of two sites it is on the one that is lowest at a charge of 0, by 0.01 eV in PBEsol. Its other charges were started only there, and on another site its levels may differ.", "Each charge's spin was chosen at a k-point that splits degenerate levels, and in PBEsol unless another came close there, so a higher one may be the true one. An electron that might trap itself beside it wasn't sought. Only the nearest neighbours are listed, so longer bonds may be left out.", "The remaining notes are on the crystal's structure and ground state.", "The gap in r²SCAN+rVV10 is typically 20 to 30% too narrow, by our tests."], "caution": "Some of these results are doubtful; see the notes after them.", "values": {"host_band_gap_eV": 1.88, "stable_charges": [1, 0], "further_charges_may_be_stable": true, "transition_levels": [{"charges": "+1/0", "above_valence_band_eV": 0.07, "below_conduction_band_eV": 1.81}]}, "structure": {"cell": {"a": 6.346, "b": 6.54, "c": 7.294, "alpha": 66.94, "beta": 68.6, "gamma": 60.99}, "sites": [["Nb", "2i", 0.128, 0.2427, -0.0001], ["Se", "2i", 0.0837, 0.6048, 0.6672], ["Se", "2i", 0.2684, 0.4539, 0.1455], ["Cl", "2i", 0.1594, 0.9871, 0.7836], ["Cl", "2i", 0.4229, 0.8534, 0.2175]], "relaxed_in": "r²SCAN+rVV10", "starting_structure": "a measured one from the Crystallography Open Database"}, "ground_state": {"method": "r²SCAN+rVV10", "program": "our DFT code", "energy_above_hull_meV_per_atom": 0, "magnetic_order": "none"}, "notes_on_the_results": {"notes": ["VASP then ran HSE06 on four of the defect's structures and on the perfect cell, with the atoms held. Those are the states that were stable in r²SCAN or might become so, and the hybrid hasn't tested any other charge. The valence-band top is the perfect cell's highest level, moved by r²SCAN's step from its k-point to the true top, and the gap of 1.9 eV is HSE06's by our DFT code.", "The study in r²SCAN has these doubts. At a charge of −2 the last electron lies on the host, is repelled by the defect, and is bound by less than the conduction-band bottom moves from r²SCAN to HSE06, so that charge isn't counted. At a charge of −1, but for the move of the conduction-band bottom to HSE06's, electrons are bound hardly more deeply than in the perfect crystal, if at all, and may lie on the host. So that charge isn't counted. Whether a charge more negative than 0 is stable isn't known, since that turns on an energy that this method can't give. The hybrid ran only on its structures, so a level beside a charge of −1 isn't settled here either.", "A charge of −2 isn't counted, since in r²SCAN the last carrier at −2 lies on the host, and is repelled by the defect.", "As the Fermi level rises through the gap, the defect's charge seems to go from +1 to 0, then −2. (+1/0) lies 0.07 eV above the valence-band top and 1.81 eV below the conduction-band bottom. (0/−2) isn't settled, and came out 1.77 eV above the valence-band top and 0.10 eV below the conduction-band bottom. It takes more than one electron at once, but there the charge −1 lies 0.01 eV higher, so near that a negative U isn't shown.", "Counting from the valence-band top, the study from r²SCAN+rVV10's energies, in the same gap, has (+1/0) at 0.16 eV; (0/−1) at 1.56 eV; (−1/−2) at 1.58 eV. Not all of that study's levels are settled.", "At a charge of 0, it has 2 Nb at 2.20 to 2.28 Å and 1 Cl at 2.75 Å, where Cl had 2 Nb at 2.61 Å and 1 Cl at 3.08 Å, and lies 0.5 Å off the site. At a charge of +1, with one unpaired electron and 82% of the atoms' spin on two Nb, it has 2 Nb at 2.19 to 2.24 Å and 1 Cl at 2.73 Å, where Cl had 2 Nb at 2.61 Å and 1 Cl at 3.08 Å, and lies 0.6 Å off the site. At a charge of −2, with two unpaired electrons and 91% of the atoms' spin on eight Se, it has 2 Nb at 2.23 Å and 1 Cl at 2.74 Å, where Cl had 2 Nb at 2.61 Å and 1 Cl at 3.08 Å, and lies 0.6 Å off the site.", "At a charge of +1, HSE06 leaves a force of 1.2 eV/Å, net of any in the perfect cell, on an atom, so that state might gain up to some tenths of an eV by relaxing.", "That near the conduction-band bottom, and at so high a charge, (0/−2) may not lie in the gap at all, given the error of the correction for the cell's size.", "In r²SCAN another spin lay about as low at a charge of −2. The hybrid wasn't run with that spin, so such a charge may be more stable than it seems here.", "The level (+1/0) lies so near the valence-band top that the charge +1 may not be stable."]}, "run_times": {"this_property": ["Our DFT code, r²SCAN single point, 2 runs (10 atoms): 7 s (48 k-points) and 22 s (180 k-points) on 4 vCPUs.", "Our DFT code, r²SCAN single point with band energies, 4 runs (10 atoms): from 10 s (100 k-points, bands at 4 k-points) to 38 s (48 k-points, bands at 190 k-points) on 4 vCPUs (Intel Xeon), summing to 90 s.", "Our DFT code, HSE06 single point with band energies (10 atoms, 72 k-points, bands at 3 k-points): 4.8 min on 16 vCPUs (Intel Xeon Platinum 8259CL).", "Our DFT code, r²SCAN DFPT Γ-point phonons, permittivity and Born charges with their ground state (10 atoms, 100 k-points, further k-points of its own for the field's response): 57 s on 16 vCPUs (AMD EPYC).", "pydefect, finite-size charge corrections, 22 runs: 2 to 3 s each on 4 vCPUs, summing to 49 s.", "Its runs, timed or not, include those on the perfect crystal, and the semilocal search for the defect's structures."]}}